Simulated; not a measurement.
{"formula": "SrCaMo2O8", "space_group": "I-4m2", "property": "Pockels effect", "method": {"name": "r²SCAN perturbation theory for χ⁽²⁾, the Raman tensors, the Born charges and the vibrations at Γ, in a clamped cell at 0 K and at low optical frequency", "program": "The DFT code, with our own scripts for combining those by Veithen, Gonze and Ghosez's formula", "known_error": "In our tests on ten bulk crystals with gaps over 1.5 eV in r²SCAN, a main entry was typically 16% from the measured one and 0.6 to 1.3 times it, but three or four times off against films of AlN and GaN, and other entries were rougher."}, "notes": ["r is in Voigt's notation, with x, y and z along a, b and c. Symmetry gives the entries that aren't listed, and all change sign in the inverted crystal.", "Each largest value is over all polarisations of the light and directions of the field. The field's sense, which isn't given, is the one that makes r positive, and its parts' signs follow that.", "A field E changes the refractive index n by −n³rE/2.", "The remaining notes are on the crystal's structure and ground state.", "In a wide-gap oxide of Ti, V, Nb, Ta, Mo or W, the gap in r²SCAN is typically 0 to 15% below the measured edge of absorption, by our tests."], "structure": {"cell": {"a": 7.53, "c": 6.707}, "sites": [["Sr", "2a", 0, 0, 0], ["Ca", "2c", 0, 0.5, 0.25], ["Mo", "2b", 0, 0, 0.5], ["Mo", "2d", 0, 0.5, 0.75], ["O", "8i", 0.187, 0, 0.6598], ["O", "8i", 0.3184, 0, 0.084]], "relaxed_in": "r²SCAN", "starting_structure": "a calculated one from the Alexandria database"}, "values": {"largest_r_pm_per_V": 1.14, "largest_n3r_pm_per_V": 5.92, "largest_n3r_over_the_permittivity_along_the_field_pm_per_V": 0.56, "of_the_largest_r": {"light_polarised": "along a", "field": "along c", "electrons_part_pm_per_V": 0.11, "ions_part_pm_per_V": 1.03, "clamped_permittivity_along_the_field": 10.9, "vibrations_that_give_most": [{"frequency_cm-1": 160, "part_pm_per_V": 1.85, "kinetic_energy": "80% on Ca and 14% on O"}, {"frequency_cm-1": 826, "part_pm_per_V": 0.49, "kinetic_energy": "78% on O and 22% on Mo"}, {"frequency_cm-1": 187, "part_pm_per_V": -0.46, "kinetic_energy": "54% on Sr, 23% on O and 21% on Mo"}]}, "of_the_largest_n3r_over_the_permittivity": {"light_polarised": "at θ = 68° from z and φ = 0° from x", "field": "at θ = 44° from z and φ = 0° from x", "refractive_index": 1.746, "r_pm_per_V": 0.92, "electrons_part_pm_per_V": 0.11, "ions_part_pm_per_V": 0.81, "clamped_permittivity_along_the_field": 8.77, "vibrations_that_give_most": [{"frequency_cm-1": 160, "part_pm_per_V": 1.13, "kinetic_energy": "80% on Ca and 14% on O"}, {"frequency_cm-1": 826, "part_pm_per_V": 0.3, "kinetic_energy": "78% on O and 22% on Mo"}]}, "r_pm_per_V": {"r13": 1.14, "r51": 0.46}, "electrons_parts_pm_per_V": {"r13": 0.11, "r51": 0.1}, "ions_parts_pm_per_V": {"r13": 1.03, "r51": 0.36}, "refractive_indices_for_light_polarised": {"across c": 1.734, "along c": 1.824}}, "ground_state": {"method": "r²SCAN", "program": "dft", "energy_above_hull_meV_per_atom": 51, "magnetic_order": "none"}, "notes_on_the_results": {"notes": ["The electrons' response keeps r²SCAN's own gap, which is about 4.3 eV on its k-mesh, though a mesh can miss the band edges. The cell is clamped, as above its acoustic resonances, so the part that a piezoelectric strain adds is left out.", "The product n³r is largest for about the same light and field as r."]}, "run_times": {"this_property": ["r²SCAN DFPT Raman tensors and χ⁽²⁾ with their ground state (12 atoms, 3×3×3 k-mesh, further k-points of its own for the field's response): 18 s on 16 vCPUs (AMD EPYC).", "r²SCAN DFPT Γ-point phonons, permittivity and Born charges with their ground state (12 atoms, 45 k-points, further k-points of its own for the field's response): 24 s on 16 vCPUs (Intel Xeon).", "Together these used 11 vCPU-minutes."]}}